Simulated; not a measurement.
{"formula": "CrGeRuO6", "space_group": "P4_2nm", "property": "electric field gradients and quadrupole couplings", "method": {"name": "r²SCAN+U (U = 1 eV on Cr)", "program": "dft", "known_error": "In our tests on 74 crystals, none a known magnet or with a U, 83 quadrupole couplings lay typically 10% from the measured ones, but small ones can be far off, and in four salts with nearly degenerate d orbitals Fe's Mössbauer splittings were mostly 1.6 to 3 times too large."}, "notes": ["The gradients are for atoms at rest. Vzz is the tensor's principal value of largest size. A coupling is the size of eQVzz/h, for the isotope's tabulated quadrupole moment Q (Stone, IAEA, INDC(NDS)-0833, 2021). A site's number counts its element's sites in the structure's order.", "The gradients are those of the magnetic state, whose order, uneven filling of the orbitals or slight distortion can give a site a gradient or an asymmetry that the structure's symmetry forbids. Where it makes a site's atoms differ, the largest is given. An NQR line leaves out the hyperfine field of that order, which would split it.", "The remaining notes are on the crystal's structure and ground state.", "r²SCAN+U can choose the wrong magnetic order, or give one to a crystal that really has none."], "caution": "Some of these results are doubtful; see the notes after them.", "structure": {"cell": {"a": 4.512, "c": 8.808}, "sites": [["Cr", "2a", 0, 0, 0], ["Ge", "2a", 0, 0, 0.3326], ["Ru", "2a", 0, 0, 0.6699], ["O", "4c", 0.191, 0.191, 0.4967], ["O", "4c", 0.1914, 0.1914, 0.1714], ["O", "4c", 0.203, 0.203, 0.833]], "relaxed_in": "r²SCAN+U (U = 1 eV on Cr)", "starting_structure": "a calculated one from the Alexandria database"}, "values": {"sites": {"Cr": {"Vzz_1e21_V_per_m2": -0.6, "asymmetry": 0.56, "isotope": "53Cr", "quadrupole_coupling_size_MHz": 2.19, "highest_NQR_line_MHz": 1.15}, "Ge": {"Vzz_1e21_V_per_m2": -2.63, "asymmetry": 0.5, "isotope": "73Ge", "quadrupole_coupling_size_MHz": 12.5, "highest_NQR_line_MHz": 2.03}, "Ru": {"Vzz_1e21_V_per_m2": 2.97, "asymmetry": 0.87, "isotope": "101Ru", "quadrupole_coupling_size_MHz": 33.0, "highest_NQR_line_MHz": 8.92}, "O1": {"Vzz_1e21_V_per_m2": -8.68, "asymmetry": 0.21, "Vzz_axis": "at right angles to c", "isotope": "17O", "quadrupole_coupling_size_MHz": 5.37, "highest_NQR_line_MHz": 1.6}, "O2": {"Vzz_1e21_V_per_m2": -9.83, "asymmetry": 0.65, "Vzz_axis": "at right angles to c", "isotope": "17O", "quadrupole_coupling_size_MHz": 6.08, "highest_NQR_line_MHz": 1.7}, "O3": {"Vzz_1e21_V_per_m2": -9.17, "asymmetry": 0.62, "Vzz_axis": "at right angles to c", "isotope": "17O", "quadrupole_coupling_size_MHz": 5.68, "highest_NQR_line_MHz": 1.6}}}, "ground_state": {"method": "r²SCAN+U", "program": "dft", "energy_above_hull_meV_per_atom": 15, "magnetic_order": "ferrimagnetic"}, "notes_on_the_results": {"notes": ["By Löwdin's projections, O1's p orbital along the axis of Vzz holds 1.78 electrons, and the two across it 1.59 each on average; O2's p orbital along the axis of Vzz holds 1.81 electrons, and the two across it 1.59 each on average; O3's p orbital along the axis of Vzz holds 1.78 electrons, and the two across it 1.58 each on average. These counts move charge from anions to cations, so they compare only between sites with like neighbours, and to about 0.03 electron. In our tests such counts followed large changes of a gradient, but not always those of about 10%.", "Where the asymmetry is near 1, Vzz's sign and axis say little.", "The remaining notes are on the crystal's structure and ground state.", "The electrons with a U may settle in several states, and this is the lowest that a search found in this cell.", "The crystal has moments on Ru, which has no U, and in our tests on such compounds so narrow a gap in r²SCAN+U was typically a seventh of HSE06's.", "The ground state leaves out spin–orbit coupling, which is strong on Ru, and can change or remove the moments, and with them the order and any gap."]}, "run_times": {"this_property": ["r²SCAN+U single point with electric field gradients (18 atoms, 192 k-points, spin-polarised): 94 s on 4 vCPUs (Intel Xeon).", "r²SCAN+U single point (18 atoms, 192 k-points, spin-polarised): 1.7 min on 4 vCPUs (Intel Xeon).", "Together these used 13 vCPU-minutes."]}}